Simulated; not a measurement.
{"formula": "MgMnV2O6", "space_group": "C2/c", "property": "refractive index and optical absorption", "method": {"name": "r²SCAN+U by independent particles, moved to HSE06's gap, without excitons, local fields, phonons or spin–orbit coupling", "program": "dft", "known_error": "We have no test on magnets, and in our tests on 54 other crystals with direct gaps over 1.2 eV, it missed the refractive index measured below the gap by 3% on average."}, "notes": ["HSE06 can hold up moments and open a false gap in a compound that is really a metal, as many with one d electron or a mixed valence are.", "The onsets share the error of HSE06's gap. In our tests on 44 magnetic insulators of 3d metals, HSE06 missed the measured gap, mostly an edge of absorption, by 0.7 eV on average, and was usually too wide.", "Coordinates of k are in the reciprocal axes of the conventional cell.", "The remaining notes are on the crystal's structure and ground state.", "In our tests on oxides, the gap in r²SCAN with a U missed measured ones by 0.5 eV on average, and was about as often too wide as too narrow.", "r²SCAN+U can choose the wrong magnetic order, or give one to a crystal that really has none."], "caution": "Some of these results are doubtful; see the notes after them.", "values": {"refractive_index_at_long_wavelengths": 2.22, "electronic_permittivity": 4.92, "refractive_index_at_589_nm": 2.47, "refractive_index_at_589_nm_by_polarisation": {"at 32° from c": 2.29, "along b": 2.43, "at 41° from a": 2.69}, "birefringence_at_long_wavelengths": 0.268, "birefringence_at_589_nm": 0.407, "abbe_number": null, "onset_of_direct_absorption_at_1_per_μm_eV": 2.31, "onset_above_band_gap_eV": 0.1, "onset_of_direct_absorption_at_10_per_μm_eV": 2.49, "direct_absorption_at_589_nm_per_μm": 0, "efficiency_of_an_ideal_solar_cell_0.5_μm_thick_by_direct_absorption_percent": 15.2}, "structure": {"cell": {"a": 9.797, "b": 8.998, "c": 5.291, "beta": 98.84}, "sites": [["Mg", "4e", 0, 0.2215, 0.25], ["Mn", "4e", 0, 0.591, 0.25], ["V", "8f", 0.1986, 0.0979, 0.7926], ["O", "8f", 0.1125, 0.2373, 0.6097], ["O", "8f", 0.1174, 0.4055, 0.1317], ["O", "8f", 0.1396, 0.0724, 0.1106]], "relaxed_in": "r²SCAN+U (U = 1.7 eV on Mn and 1 eV on V)", "starting_structure": "a calculated one from the Alexandria database"}, "ground_state": {"method": "r²SCAN+U", "program": "dft", "energy_above_hull_meV_per_atom": 67, "magnetic_order": "ferromagnetic"}, "notes_on_the_results": {"notes": ["Every transition is moved up by 1.38 eV, which makes the least direct gap 2.31 eV, as in HSE06. The band gap in HSE06 is 2.21 eV, and without phonons nothing is absorbed between the two.", "The transition across r²SCAN+U's least direct gap, at a point near k = (0.35, 0, 0.24), is weak: its Kane energy 2|p|²/m is 0.10 eV, as a mean over polarisations. No transition at that point up to 3.0 eV higher has a mean Kane energy of 1 eV.", "The polarisations' onsets lie close together: their spread, from where one reaches 1 per μm to where all do, is 0.07 eV.", "Up to 9 eV, the mean ε₂, smoothed by 0.1 eV, has peaks of 2.7 at 2.7 eV, 5.4 at 3.7 eV, 2.1 at 4.8 eV and 5.5 at 8.5 eV.", "The mean index rises by 0.2932 from 656 to 486 nm, for an Abbe number of 5.0, which doesn't count, since the crystal absorbs at or near those wavelengths.", "Sunlight (AM1.5G) offers 10.4 mA/cm² above the band gap of 2.21 eV, of which a film 500 nm thick on a mirror, with no reflection at its front, absorbs 8.7 by direct transitions. With only the radiative loss of a perfect absorber with that gap, a film's efficiency would be 15.2%. That is as uncertain as the absorption near the edge.", "The shift exceeds the gap that it corrects, so the strength of the absorption near the edge is uncertain. Where that absorption is strong, the index is uncertain too, even at long wavelengths. In a magnet one shift for all transitions is crude, and those within an ion's own shell, which colour many such crystals, are missing.", "The remaining notes are on the crystal's structure and ground state.", "Another structure of this formula, one from the Materials Project in space group Cm, lies 12 meV per atom below the crystal."]}, "run_times": {"this_property": ["HSE06 single point with band energies (20 atoms, 32 k-points, bands at 3 k-points, spin-polarised): 41 s on 16 vCPUs (AMD EPYC).", "r²SCAN+U single point with independent-particle optics (20 atoms, 224 k-points, 112-point k-mesh for the optics, 178 bands, k·p interpolation between the k-points, spin-polarised): 61 s on 16 vCPUs (AMD EPYC).", "r²SCAN+U single point with independent-particle optics (20 atoms, 224 k-points, 1 k-point for the optics, 56 empty bands, spin-polarised): 62 s on 16 vCPUs (AMD EPYC).", "Together these used 44 vCPU-minutes."]}}